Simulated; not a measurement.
{"formula": "Rb5SbO4F2", "space_group": "Amm2", "property": "spin–orbit splittings at the band edges", "method": {"name": "r²SCAN with spin–orbit coupling", "program": "dft", "known_error": "In our tests on 11 semiconductors with no atom heavier than tellurium, r²SCAN's split-off energies were typically 5% under the measured ones (in Carrier and Wei, arXiv:cond-mat/0403409), while its gaps are usually too narrow, and its spin splittings have had only one test against measurement (Sakano et al., arXiv:1205.3005)."}, "notes": ["The bands, and so the gap, were made self-consistent with spin–orbit coupling, with no atom moved.", "The remaining notes are on the crystal's structure and ground state.", "The gap in r²SCAN is typically 20 to 30% too narrow, by our tests."], "structure": {"cell": {"a": 8.074, "b": 10.349, "c": 6.592}, "sites": [["Rb", "2a", 0, 0, 0], ["Rb", "8f", 0.2597, 0.1835, 0.4898], ["Sb", "2b", 0.5, 0, -0.0038], ["O", "4c", 0.3107, 0, 0.1645], ["O", "4e", 0.5, 0.1467, 0.8254], ["F", "4d", 0, 0.2145, 0.754]], "relaxed_in": "r²SCAN", "starting_structure": "a calculated one from the Alexandria database"}, "values": {"r²SCAN_gap_without_the_coupling_eV": 3.53, "r²SCAN_gap_with_the_coupling_eV": 3.53, "valence_top_at": "Γ", "conduction_bottom_at": "Γ", "valence_spin_splitting_meV": 0, "valence_spin_splitting_coefficient_α_eV_Å": "under 0.05", "conduction_spin_splitting_meV": 0, "conduction_spin_splitting_coefficient_α_eV_Å": "under 0.05"}, "ground_state": {"method": "r²SCAN", "program": "dft", "energy_above_hull_meV_per_atom": 19, "magnetic_order": "none"}, "notes_on_the_results": {"notes": ["Without the coupling, neither edge is a threefold level that lies clear of the other bands, so no split-off energy is given.", "Spins at the valence edge: the band's two branches lie within 1 meV of each other. Near Γ they have no splitting that is linear in k, or one with a coefficient under 0.05 eV Å. The fit gives about 0.020, which is too small to be resolved here.", "Spins at the conduction edge: the band's two branches lie within 1 meV of each other. Near Γ they have no splitting that is linear in k, or one with a coefficient under 0.05 eV Å."]}, "run_times": {"this_property": ["r²SCAN+SOC single point with band energies (12 atoms, 45 k-points, with a search for the band edges over many further k-points): 72 s on 16 vCPUs (Intel Xeon)."]}}